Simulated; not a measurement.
{"formula": "Ge3P4", "space_group": "P-43m", "property": "relaxed structure and formation energy", "method": {"name": "r²SCAN", "program": "dft", "known_error": "On compounds other than oxides and halides in our tests, it missed measured formation enthalpies by 0.06 eV per atom and volumes by 1.6% on average. Its competing phases and elements may have used any of our builds. Put on one zero, their energies agreed within 0.13 meV per atom in nine of ten, but about one magnetic run in fifty ended in another state."}, "notes": ["A learned potential took the relaxation's first steps, and DFT finished it. No distortion of lower symmetry was looked for, except any that an order of spins or orbitals brings, so the crystal may be unstable against one.", "The hull is built from a list of measured and predicted phases of these elements, in the same method. Most of those were relaxed by a learned potential and then loosely by DFT, which in a few left the potential's cell as it was.", "The formation energy is relative to diamond Ge and black P (measured enthalpies usually start from red P or else from white P, which lies higher).", "Our list of phases has no other structure of this formula, so none was compared."], "caution": "Some of these results are doubtful; see the notes after them.", "values": {"formation_energy_eV_per_atom": 0.024, "energy_above_hull_meV_per_atom": 45, "cohesive_energy_eV_per_atom": 3.57, "band_gap_eV": 0.4, "gap_is_direct": false, "least_direct_gap_eV": 0.45, "density_g_per_cm3": 3.98, "volume_Å3_per_atom": 20.39, "magnetic_order": "none", "dimensions_of_bonding": 3, "is_polar": false, "nearest_neighbours_Å": {"Ge–P": 2.36}, "neighbours": {"Ge": "4 P at 2.36 Å [GeP₄ tetrahedron, angles 104 to 121°]", "P": "3 Ge at 2.36 Å"}, "shortest_distances_of_other_pairs_Å": {"Ge–Ge": 3.7}, "lowest_mixture_of_other_formulas": [{"formula": "GeP", "space_group": "C2/m", "share_of_atoms": 0.857, "formation_energy_eV_per_atom": -0.024, "structure_is_from": "the Materials Project"}, {"formula": "P", "share_of_atoms": 0.143}], "energy_above_that_mixture_meV_per_atom": 45}, "structure": {"cell": {"a": 5.226}, "sites": [["Ge", "3c", 0, 0.5, 0.5], ["P", "4e", 0.2228, 0.2228, 0.2228]], "relaxed_in": "r²SCAN", "before_relaxation": {"source": "a calculated one from the Alexandria database", "space_group": "P-43m", "cell": {"a": 5.256}, "sites": [["Ge", "3c", 0, 0.5, 0.5], ["P", "4e", 0.2202, 0.2202, 0.2202]]}}, "notes_on_the_results": {"notes": ["With a gap as narrow as this crystal's, r²SCAN can put the wrong valley lowest, as it does in Ge.", "Through its 4 P, Ge shares corners with 8 Ge (Ge–P–Ge 103°).", "The relaxed crystal is itself among the listed phases, one from Alexandria.", "No moments survive from a start with parallel spins.", "The band gap is indirect, from a point near k = (0.14, 0.14, 0) to Γ. At their nearest, the two edges' k-points lie 0.24 Å⁻¹ apart. The least direct gap lies at Γ. Here k is in the reciprocal axes of the conventional cell.", "In r²SCAN, a gap as narrow as this crystal's is often half the real one, or less."]}, "run_times": {"relaxation_and_ground_state": ["The learned potential PET-MAD, first guess at the structure, which DFT may not use (7 atoms): 15 s on 4 vCPUs (AMD EPYC).", "r²SCAN single point, 2 runs (7 atoms): 3 s (54 k-points, spin-polarised) and 7 s (256 k-points) on 4 vCPUs.", "r²SCAN relaxation (7 atoms, 128 k-points, 5 steps): 5 s on 4 vCPUs (AMD EPYC 9R45).", "r²SCAN single point with band energies, 2 runs (7 atoms, 256 k-points): 4 s (bands at 11 k-points) and 8 s (bands at 45 k-points) on 4 vCPUs (Intel Xeon 6975P-C).", "Together these used 2.8 vCPU-minutes."]}}